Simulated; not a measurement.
{"formula": "TiSb3(PO4)6", "space_group": "R3", "property": "electric field gradients and quadrupole couplings", "method": {"name": "r²SCAN+U (U = 1.4 eV on Ti)", "program": "dft", "known_error": "In our tests on 74 crystals, none a known magnet or with a U, 83 quadrupole couplings lay typically 10% from the measured ones, but small ones can be far off, and in four salts with nearly degenerate d orbitals Fe's Mössbauer splittings were mostly 1.6 to 3 times too large."}, "notes": ["The gradients are for atoms at rest. Vzz is the tensor's principal value of largest size. A coupling is the size of eQVzz/h, for the isotope's tabulated quadrupole moment Q (Stone, IAEA, INDC(NDS)-0833, 2021). A site's number counts its element's sites in the structure's order.", "Spin–orbit coupling is left out, which can move the gradients at and beside Sb. In our tests it moved some heavy elements' by next to nothing, and Bi's in Bi₂Se₃ by over half.", "The gradients are those of the magnetic state, whose order, uneven filling of the orbitals or slight distortion can give a site a gradient or an asymmetry that the structure's symmetry forbids. Where it makes a site's atoms differ, the largest is given. An NQR line leaves out the hyperfine field of that order, which would split it.", "The remaining notes are on the crystal's structure and ground state.", "r²SCAN+U can choose the wrong magnetic order, or give one to a crystal that really has none."], "caution": "Some of these results are doubtful; see the notes after them.", "structure": {"cell": {"a": 8.339, "c": 22.813}, "sites": [["Ti", "3a", 0, 0, 0.0012], ["Sb", "3a", 0, 0, 0.2055], ["Sb", "3a", 0, 0, 0.5085], ["Sb", "3a", 0, 0, 0.7164], ["P", "9b", 0.0073, 0.2916, 0.1084], ["P", "9b", 0.0007, 0.7107, 0.607], ["O", "9b", -0.0446, 0.1735, 0.7713], ["O", "9b", 0.0162, 0.2001, 0.052], ["O", "9b", 0.0732, 0.8563, 0.2543], ["O", "9b", 0.0838, 0.8623, 0.5584], ["O", "9b", 0.1887, 0.4448, 0.8246], ["O", "9b", 0.1529, 0.7053, 0.3299], ["O", "9b", 0.1396, 0.6471, 0.6172], ["O", "9b", 0.2067, 0.4445, 0.1255]], "relaxed_in": "r²SCAN+U (U = 1.4 eV on Ti)", "starting_structure": "a calculated one from the Materials Project"}, "values": {"sites": {"Ti": {"Vzz_1e21_V_per_m2": -1.2, "asymmetry": 0.0, "isotope": "49Ti", "quadrupole_coupling_size_MHz": 7.17, "highest_NQR_line_MHz": 1.54}, "Sb1": {"Vzz_1e21_V_per_m2": 0.88, "asymmetry": 0.04, "Vzz_axis": "along c", "isotope": "121Sb", "quadrupole_coupling_size_MHz": 11.6, "highest_NQR_line_MHz": 3.48}, "Sb2": {"Vzz_1e21_V_per_m2": -0.87, "asymmetry": 0.0, "Vzz_axis": "along c", "isotope": "121Sb", "quadrupole_coupling_size_MHz": 11.5, "highest_NQR_line_MHz": 3.44}, "Sb3": {"Vzz_1e21_V_per_m2": -1.95, "asymmetry": 0.0, "Vzz_axis": "along c", "isotope": "121Sb", "quadrupole_coupling_size_MHz": 25.6, "highest_NQR_line_MHz": 7.67}, "P1": {"Vzz_1e21_V_per_m2": -2.26, "asymmetry": 0.92}, "P2": {"Vzz_1e21_V_per_m2": 2.05, "asymmetry": 0.7}, "O1": {"Vzz_1e21_V_per_m2": 10.9, "asymmetry": 0.58, "isotope": "17O", "quadrupole_coupling_size_MHz": 6.73, "highest_NQR_line_MHz": 1.91}, "O2": {"Vzz_1e21_V_per_m2": 10.2, "asymmetry": 0.16, "isotope": "17O", "quadrupole_coupling_size_MHz": 6.3, "highest_NQR_line_MHz": 1.88}, "O3": {"Vzz_1e21_V_per_m2": 14.1, "asymmetry": 0.17, "isotope": "17O", "quadrupole_coupling_size_MHz": 8.72, "highest_NQR_line_MHz": 2.6}, "O4": {"Vzz_1e21_V_per_m2": 13.2, "asymmetry": 0.37, "isotope": "17O", "quadrupole_coupling_size_MHz": 8.14, "highest_NQR_line_MHz": 2.38}, "O5": {"Vzz_1e21_V_per_m2": 12.5, "asymmetry": 0.41, "isotope": "17O", "quadrupole_coupling_size_MHz": 7.75, "highest_NQR_line_MHz": 2.25}, "O6": {"Vzz_1e21_V_per_m2": 11.8, "asymmetry": 0.14, "isotope": "17O", "quadrupole_coupling_size_MHz": 7.33, "highest_NQR_line_MHz": 2.19}, "O7": {"Vzz_1e21_V_per_m2": 9.76, "asymmetry": 0.21, "isotope": "17O", "quadrupole_coupling_size_MHz": 6.04, "highest_NQR_line_MHz": 1.8}, "O8": {"Vzz_1e21_V_per_m2": 13.8, "asymmetry": 0.33, "isotope": "17O", "quadrupole_coupling_size_MHz": 8.53, "highest_NQR_line_MHz": 2.51}}}, "ground_state": {"method": "r²SCAN+U", "program": "dft", "energy_above_hull_meV_per_atom": 20, "magnetic_order": "antiferromagnetic", "kind_of_order_is_decided_in_this_method": false}, "notes_on_the_results": {"notes": ["By Löwdin's projections, Sb1's p orbital along the axis of Vzz holds 0.55 electrons, and the two across it 0.55 each on average; Sb2's p orbital along the axis of Vzz holds 0.55 electrons, and the two across it 0.55 each on average; Sb3's p orbital along the axis of Vzz holds 0.52 electrons, and the two across it 0.51 each on average. These counts move charge from anions to cations, so they compare only between sites with like neighbours, and to about 0.03 electron. In our tests an imbalance of under 0.2 electron followed the gradient poorly.", "Where the asymmetry is near 1, Vzz's sign and axis say little.", "The remaining notes are on the crystal's structure and ground state.", "The crystal's relaxation moved far from the starting structure.", "Started from a learned potential's guess instead, DFT relaxes the crystal into another form, with space group R3 and 13.22 Å³ per atom, which is 4 meV per atom lower.", "Where a spin is spread over several atoms, as here, the gap in r²SCAN+U was mostly from a tenth to nearly all of HSE06's in our tests."]}, "run_times": {"this_property": ["r²SCAN+U single point with electric field gradients (68 atoms, 54 k-points, spin-polarised): 4.4 min on 16 vCPUs (AMD EPYC).", "r²SCAN+U single point (68 atoms, 54 k-points, spin-polarised): 6.2 min on 16 vCPUs (AMD EPYC).", "Together these used 2.8 vCPU-hours."]}}